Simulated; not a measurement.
{"formula": "Ni3Bi2S2", "space_group": "R-3m", "property": "Bader charges", "method": {"name": "r²SCAN, with Bader's analysis of the density", "program": "our DFT code", "known_error": "In our tests on over 100 crystals, our DFT code's and VASP's mean charges of an element differed by 0.01 e in the median, and by about 0.3 e at most, in perchlorates, where our DFT code's match a calculation with all the electrons."}, "notes": ["Sites are numbered by element in the order of the structure's list, and are given only where an element's atoms differ by 0.05 e or more.", "A Bader charge is not an oxidation state: in a salt it's usually smaller, and in an alloy it also counts how the atoms share the space.", "Our own script averages the atoms' charges, and gives any maximum of the density on a bond between two like atoms of a non-metal or metalloid to those atoms.", "Electrons between the atoms, as in an electride, count as an atom's unless the density has a maximum there.", "The values leave out spin–orbit coupling."], "values": {"mean_charges_e": {"Ni": 0.16, "Bi": 0.52, "S": -0.76}, "charges_of_unlike_sites_e": {"Bi1": 0.41, "Bi2": 0.64}, "mean_basin_volumes_Å3": {"Ni": 12.4, "Bi": 24.2, "S": 20.2}}, "structure": {"cell": {"a": 5.807, "c": 12.936}, "sites": [["Ni", "9d", 0.5, 0, 0.5], ["Bi", "3a", 0, 0, 0], ["Bi", "3b", 0, 0, 0.5], ["S", "6c", 0, 0, 0.2725]], "relaxed_in": "r²SCAN", "starting_structure": "a calculated one from the Materials Project"}, "ground_state": {"method": "r²SCAN", "program": "our DFT code", "energy_above_hull_meV_per_atom": 57, "magnetic_order": "none"}, "notes_on_the_results": {"notes": ["The remaining notes are on the crystal's structure and ground state.", "The crystal lies 57 meV per atom above another structure of this formula, one from the Materials Project in space group C2/m."]}, "run_times": {"this_property": ["Our DFT code, r²SCAN single point with Bader charges (7 atoms, 9×9×9 k-mesh): 21 s on 4 vCPUs (Intel Xeon)."]}}